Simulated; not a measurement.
{"formula": "OsOBr2", "space_group": "Immm", "property": "magnetic ground state among collinear orders", "method": {"name": "r²SCAN+rVV10", "program": "dft", "known_error": "On insulators without a U in our tests, it told rightly whether a magnet has a net moment or is an antiferromagnet in 124 of 135, missed measured ordered moments by 0.4 μB on average, and gave an order to 9 of 22 that really have none. Its competing phases and elements may have used any of our builds. Put on one zero, their energies agreed within 0.13 meV per atom in nine of ten, but about one magnetic run in fifty ended in another state."}, "notes": ["The moments are spins alone, and a site's is that within a sphere whose radius is about 0.4 of its atom's shortest bond. That holds only a third to three quarters of a 4d or 5d ion's spin.", "Without a U, the gap in r²SCAN+rVV10 of a compound with moments on an open d shell can be several times too narrow."], "caution": "Some of these results are doubtful; see the notes after them.", "structure": {"cell": {"a": 3.701, "b": 3.767, "c": 11.91}, "sites": [["Os", "2a", 0, 0, 0], ["O", "2b", 0, 0.5, 0.5], ["Br", "4j", 0.5, 0, 0.3577]], "relaxed_in": "r²SCAN+rVV10", "starting_structure": "a calculated one from the Open Quantum Materials Database"}, "values": {"magnetic_order": "antiferromagnetic", "kind_of_order_is_decided_in_this_method": true, "net_moment_μB_per_formula_unit": 0.0, "site_moments_μB": {"Os": [0.34, -0.34]}, "list_of_orders": [{"order": "the ground state's order (spins opposed in all of the Os–Os pairs at 3.70 Å and none at 3.77 Å)", "energy_meV_per_magnetic_atom": -58}, {"order": "spins opposed in all of the Os–Os pairs at 3.70 Å and all at 3.77 Å (0.4 μB on Os)", "energy_meV_per_magnetic_atom": -46}, {"order": "parallel spins (0.1 μB on Os)", "energy_meV_per_magnetic_atom": -11.0}, {"order": "no moments", "energy_meV_per_magnetic_atom": 0}]}, "ground_state": {"method": "r²SCAN+rVV10", "program": "dft", "energy_above_hull_meV_per_atom": 0}, "notes_on_the_results": {"notes": ["By their coarse meshes of k-points, the list's energies can be several meV off.", "The crystal's relaxation began in space group C2/m with 4 atoms in the primitive cell, and ended within 0.03 Å of the higher symmetry of space group Immm.", "Spins are opposed in all of the Os–Os pairs at 3.70 Å and in none at 3.77 Å. The spins form alternating (101) layers, 3.5 Å apart. The pairs that O bridges at over 140° are Os–O–Os at 3.70 Å (180°), all opposed.", "This is the lowest state found from six collinear starts. The list's distances and energies, per Os, are from rougher runs with fewer k-points, on the structure relaxed from parallel spins. With the two compared states relaxed and with the full k-points, this state lies 44 meV per Os below the state without moments. In the list, the states at −11.0 and 0 are metals.", "Its bands and formation energy have no values with spin–orbit coupling, since the further runs for that didn't find the crystal's gap again, even without the coupling.", "The sizes of their spin moments in μB with the coupling, and in brackets without it, are: Os 0.40 (0.44).", "The ground state leaves out spin–orbit coupling, which is strong on Os, and can change or remove the moments, and with them the order and any gap.", "By the formula's charges, its Os has four 5d electrons, and in an octahedron spin–orbit coupling usually leaves such an ion with no moment (J = 0). So the real crystal may well have no moments on Os, and no order of them. In our tests K₂OsBr₆ and Ba₂YIrO₆ kept their moments even with the coupling, though both are really non-magnetic (Warzanowski et al., doi:10.1103/PhysRevB.108.125120, 2023; and Hammerath et al., arXiv:1707.06027, 2017)."]}}